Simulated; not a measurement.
{"formula": "HfTiCAs", "space_group": "P-6m2", "property": "plasma frequency and Fermi velocity", "method": {"name": "r²SCAN", "program": "The DFT code and BoltzTraP2 26.3.1", "known_error": "In our tests on 28 metals, its plasma frequencies missed the measured ones by 13% in the median and were mostly too high, most of all in the magnets Fe and FeSn, at 1.7 and 2.6 times the measured."}, "notes": ["BoltzTraP2 interpolated the bands from 176 irreducible k-points. The sums over the Fermi surface are at 300 K, without spin–orbit coupling. The plasma frequency is Drude's, unscreened. All electrons are taken to have one mean free path λ, which isn't calculated. Correlations that make electrons heavier are left out."], "structure": {"cell": {"a": 3.345, "c": 12.053}, "sites": [["Hf", "2g", 0, 0, 0.3417], ["Ti", "2h", "1/3", "2/3", 0.1452], ["C", "2i", "2/3", "1/3", 0.24], ["As", "1a", 0, 0, 0], ["As", "1d", "1/3", "2/3", 0.5]], "relaxed_in": "r²SCAN", "starting_structure": "a calculated one from the Open Quantum Materials Database"}, "values": {"plasma_frequency_eV": 4.06, "rms_fermi_velocity_1e5_m_per_s": 3.72, "resistivity_times_mean_free_path_1e-16_ohm_m2": 11.9, "lowest_plasma_frequency_eV": 2.82, "highest_plasma_frequency_eV": 4.55, "resistivity_times_mean_free_path_along_best_axis_1e-16_ohm_m2": 9.66, "resistivity_times_mean_free_path_along_worst_axis_1e-16_ohm_m2": 22.7}, "ground_state": {"method": "r²SCAN", "program": "dft", "energy_above_hull_meV_per_atom": 48, "magnetic_order": "none"}, "notes_on_the_results": {"notes": ["The plasma frequency is 4.55 eV in the ab plane and 2.82 along c, with a root mean square of 4.06. On their own k-mesh, these sums have 0.66 states per eV and atom at the Fermi level.", "The resistivity times λ is 9.66 × 10⁻¹⁶ Ω m² in the ab plane and 22.7 along c, with a harmonic mean of 11.9."]}, "run_times": {"this_property": ["r²SCAN single point with band energies, 2 runs (8 atoms, 576 k-points): 34 s (bands at 72 k-points) and 51 s (bands at 176 k-points) on 4 vCPUs (Intel Xeon).", "r²SCAN single point with band energies (8 atoms, 576 k-points, bands at 320 k-points): 30 s on 16 vCPUs (Intel Xeon).", "BoltzTraP2, band interpolation and Boltzmann transport, 2 runs (8 atoms): 4 s (6 bands, 72 irreducible k-points) and 4 s (7 bands, 176 irreducible k-points) on 4 vCPUs (AMD EPYC).", "Together these used 14 vCPU-minutes."]}}